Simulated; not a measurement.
{"title": "On bare rutile TiO₂(110), one Ti atom takes 4 CH₃COO", "sort": "removal by an acid", "process": "A model of a step in thermal atomic layer etching. Materials and reagents are varied systematically, so this pair needn't be a known or workable etch.", "surface": "bare rutile TiO₂(110). The reacting atom is one of the top Ti atoms, chosen for its low coordination. It starts with 5 O as neighbours.", "notation": "Each energy is that of its equation's right side less the left, so it's negative where energy is released. What isn't in square brackets is a gas.", "series": [{"series": "On oxides, a metal atom takes 4 CH₃COO", "what_changes": "the surface", "here": "bare rutile TiO₂(110)"}, {"series": "On the (110) face of a rutile dioxide, a metal atom takes 4 CH₃COO", "what_changes": "the compound", "here": "TiO₂"}, {"series": "On bare rutile TiO₂(110), one Ti atom takes 4 of an anionic ligand", "what_changes": "the ligand", "here": "CH₃COO"}, {"series": "On bare rutile TiO₂(110), one Ti atom takes one CH₃COO after another", "what_changes": "their number", "here": 4}, {"series": "On oxides, a metal atom takes as many CH₃COO as its valence", "what_changes": "the surface", "here": "bare rutile TiO₂(110)"}], "method": {"slab": "The slab was cut from the bulk crystal, with 3 trilayers, of which the lowest is held. Its back has split water, which stands in for the crystal below. For this record DFT relaxed all but the 54 held atoms of the slab's 126 (Ti₃₆H₁₂O₇₈), in a periodic cell of 10.97 by 10.97 Å at 72° (1.15 nm²) that is 30 Å high.", "dft": "Plane-wave PAW DFT in our DFT code, with a cutoff of 570 eV (around which the plane waves fade out), the Γ point alone, Gaussian smearing of 0.02 eV and a dipole correction. Each gas is one molecule in a box, at the same cutoff. Structures were converged on r²SCAN+rVV10's own forces, to 0.03 eV/Å unless a doubt says otherwise, by our optimiser, in which a learned potential only chooses the next point. Each energy is then a single point with a search for lower electronic states, magnetic ones included. The values in HSE06-D3(BJ), rev-vdW-DF2, RPBE and ωB97M-V are such single points on r²SCAN+rVV10's structures, and not those methods' own minima or saddles. RPBE has no dispersion term, so can put a state that dispersion binds, as it does a large adsorbed molecule, far too high.", "search": "Each changed surface was searched with the potential PET-MAD-S 1.6, learned from r²SCAN without spin, with D3(BJ) added, in 576 to 672 relaxations from random starts, short hot dynamics, ligands placed anew, hops of anions and hops of protons. Only forms in which every ligand is whole and bonded to the reacting atom, and no other metal atom has moved by over 1.6 Å, were counted. Those counts include a deeper search, from new starts and with more moves of anions, for the surface with 3 CH₃COO on its Ti atom and 3 H on its O atoms, the surface with 4 CH₃COO on its Ti atom and 4 H on its O atoms and the surface without its Ti atom and with 4 H in its place. The vacancy was also searched without the limit on moves, which gained 0.1 eV at most. More starts were then made from these states' forms and their relatives' (with other ligands, or more or fewer, on this slab or a like one), and most were first relaxed and ranked with a second learned potential. Such a start led DFT to the given form of [the surface with 4 CH₃COO on its Ti atom and 4 H on its O atoms]. This record's counts and times leave out that ranking, and the starts that weren't kept. Molecules' shapes and spins were searched with the learned potential OrbMol-v2. DFT relaxed the lowest one or few of each, and its own lowest is given. A lower form may exist.", "crystal": "The bulk crystal is TiO₂ in the space group P4_2/mnm, relaxed in r²SCAN+rVV10, with a 4×4×7 mesh of k-points."}, "known_errors": ["This sort missed our check against whether acetylacetone etches oxide powders continuously, a little or not at all, which tests only an order. Over 9 cases, the energy of an atom's whole removal from one flat face in r²SCAN+rVV10 put 7 of 20 like pairs (35%) in the measured order, where the mark was 75% and chance gives 50%. So these energies alone don't tell which oxides an acid etches. No other acid was tested. Split afterwards, 4 of 6 pairs of one valence were right, but only 3 of the other 14. The likely reason is that these energies lack the entropy of the gas that is used up, and so favour a metal that takes more ligands.", "A search with twice the effort and another seed led DFT to a form of one of the changed surfaces over 0.1 eV lower in 11 of 46 repeated cases (by up to 1.33 eV). Those repeats were made without any deeper search. On halides, slabs with 1.5 to 2.1 times the atoms changed 12 cases' energies by 0.076 eV on average (2.1% of their mean size), and by at most 0.22. VASP, on the same structures and where it found the same total moments, changed 26 cases' energies by 0.035 eV on average (1.3% of their mean size), and by at most 0.18. A finer k-mesh changed 24 cases' energies by 0.007 eV on average (0.2% of their mean size), and by at most 0.08.", "With two or more ligands on the atom, one search alone can miss a far lower form. ", "Molecules and crystals passed our check of the changes between like cases, against measured or tabulated enthalpies, which include the vibrations that these energies lack. r²SCAN+rVV10's mean errors, with their shares of the enthalpies' mean size, were 0.17 eV (5%) for 19 sublimations of halides, 0.10 eV (9%) for 13 gaseous dimers and adducts, 0.31 eV (33%) for 9 gas reactions that each exchange two to four F for Cl (half of it from InF₃ alone) and 0.33 eV (35%) for 4 reactions that form gaseous acetylacetonates. In the first two groups its values mostly lie above the enthalpies. On r²SCAN+rVV10's structures the four shares were 4, 8, 50 and 52% in HSE06-D3(BJ); 11, 10, 39 and 46% in rev-vdW-DF2; 43, 42, 41 and 53% in RPBE; 4, 5, 35 and 24% in ωB97M-V.", "Energies are electronic ones, extrapolated to no smearing, with no zero-point, thermal or entropy terms and no spin–orbit coupling. They hold for this slab and coverage, and the slab's size wasn't varied for this case.", "These are differences between minima. No barrier was calculated, nor any decomposition of the ligands, and each gas is the one written molecule, though some would condense or form larger ones."], "doubts": ["Some of these results are doubtful; see the notes after them."], "values": [{"quantity": "energy to take up the last ligand from its acid", "definition": "[the surface with 3 CH₃COO on its Ti atom and 3 H on its O atoms] + CH₃COOH → [the surface with 4 CH₃COO on its Ti atom and 4 H on its O atoms]", "eV": {"r²SCAN+rVV10": -1.15, "HSE06-D3(BJ)": -1.04, "rev-vdW-DF2": -0.95, "RPBE": 0.37, "ωB97M-V": -1.29}, "agreement": "The 4 methods with dispersion agree on the sign, and span 0.34 eV, or 30% of r²SCAN+rVV10's value. RPBE, without dispersion, has the opposite sign to r²SCAN+rVV10."}, {"quantity": "energy for the atom to leave with its ligands", "definition": "[the surface with 4 CH₃COO on its Ti atom and 4 H on its O atoms] → [the surface without its Ti atom and with 4 H in its place] + Ti(CH₃COO)₄", "eV": {"r²SCAN+rVV10": 3.59, "HSE06-D3(BJ)": 3.96, "rev-vdW-DF2": 3.11, "RPBE": -0.06, "ωB97M-V": 3.9}, "agreement": "The 4 methods with dispersion agree on the sign, and span 0.85 eV, or 24% of r²SCAN+rVV10's value. RPBE, without dispersion, has the opposite sign to r²SCAN+rVV10."}, {"quantity": "energy of the whole removal from this site", "definition": "[the starting surface] + 4 CH₃COOH → [the surface without its Ti atom and with 4 H in its place] + Ti(CH₃COO)₄", "eV": {"r²SCAN+rVV10": -1.55, "HSE06-D3(BJ)": -0.81, "rev-vdW-DF2": -1.14, "RPBE": -0.13, "ωB97M-V": -1.32}, "agreement": "The 4 methods with dispersion agree on the sign, and span 0.74 eV, or 48% of r²SCAN+rVV10's value. RPBE, without dispersion, has the same sign as r²SCAN+rVV10."}, {"quantity": "energy of the whole removal from the bulk crystal", "definition": "[one Ti atom's share of the bulk crystal] + 4 CH₃COOH → Ti(CH₃COO)₄ + 2 H₂O", "eV": {"r²SCAN+rVV10": 0.33, "HSE06-D3(BJ)": 0.9, "rev-vdW-DF2": 0.37, "RPBE": 0.29, "ωB97M-V": 0.58}, "agreement": "The 4 methods with dispersion agree on the sign, and span 0.57 eV, or 173% of r²SCAN+rVV10's value. RPBE, without dispersion, has the same sign as r²SCAN+rVV10."}], "notes": ["In the search for the surface with 3 CH₃COO on its Ti atom and 3 H on its O atoms, the learned potential met a form 0.49 eV below its own lowest, in which a ligand was no longer bonded to the reacting atom, and which DFT didn't calculate. That form was passed over, so the state may be metastable.", "With 3 CH₃COO, the Ti atom has moved 2.2 Å from its site, and is already partly removed.", "In the search for the surface with 4 CH₃COO on its Ti atom and 4 H on its O atoms, the learned potential met a form 0.49 eV below the given one, in which a ligand was no longer bonded to the reacting atom, and which DFT didn't calculate. That form was passed over, so the state may be metastable.", "With 4 CH₃COO, 1 of the surface's own O has changed site. That state's energy includes this, on which the methods can differ much.", "With 4 CH₃COO, the Ti atom has moved 5.0 Å from its site, and is already partly removed."], "states": {"about": "All of these are r²SCAN+rVV10's, unless a key names another method. An atom's number is its place in the cell, and a bonded neighbour is any atom within about 1.3 times the sum of the covalent radii. A slab's gap and edges are those of the whole thin slab at its k-points, surface states and underside included, so they aren't the material's own. Where a molecule has no bound empty level, its LUMO is a state of its box. The dipole is the whole cell's, and is positive where its positive end is on top. Numbers differ from state to state. Positions are those of the reacting atom, its ligands and their bonded neighbours, or of the atoms around a vacancy, with the vacuum along +z.", "each": [{"state": "the starting surface", "formula": "Ti₃₆H₁₂O₇₈", "bonded_neighbours_Å": {"Ti98": "O86 1.79, O110 1.94, O109 1.94, O119 1.94, O118 1.94"}, "bonds_that_tie_it_to_the_surface_Å": {"Ti98": [1.79, 1.94, 1.94, 1.94, 1.94]}, "bader_charges_e": {"Ti98": 2.33}, "gap_eV": {"r²SCAN+rVV10": 2.27, "HSE06-D3(BJ)": 3.43}, "band_edges_from_the_vacuum_eV": {"r²SCAN+rVV10": {"highest_filled": -7.53, "lowest_empty": -5.26}, "HSE06-D3(BJ)": {"highest_filled": -8.27, "lowest_empty": -4.84}}, "dipole_e_Å": -0.52}, {"state": "the surface with 3 CH₃COO on its Ti atom and 3 H on its O atoms", "formula": "Ti₃₆C₆H₂₄O₈₄", "other_starts_relaxed_by_dft_lie_higher_by_eV": [0.09, 0.18, 0.21], "bonded_neighbours_Å": {"Ti98": "O125 1.87, O119 1.94, O142 1.97, O118 1.97, O127 2.02, O134 2.03", "H141": "O109 0.98", "H149": "O124 1.04", "H150": "O122 0.97"}, "bonds_that_tie_it_to_the_surface_Å": {"Ti98": [1.87, 1.94, 1.97]}, "ligands'_bonds_to_metal_atoms_Å": ["CH₃COO: O127–Ti98 2.02, O130–Ti99 2.03", "CH₃COO: O134–Ti98 2.03, O137–Ti97 2.06", "CH₃COO: O142–Ti98 1.97"], "rise_from_its_starting_place_Å": 1.82, "bader_charges_e": {"Ti98": 2.36, "O127": -1.25, "O130": -1.25, "O134": -1.25, "O137": -1.24, "O142": -1.24, "O145": -1.22, "sum over the ligands": -1.9}, "gap_eV": {"r²SCAN+rVV10": 2.25, "HSE06-D3(BJ)": 3.4}, "dipole_e_Å": 0.25}, {"state": "the surface with 4 CH₃COO on its Ti atom and 4 H on its O atoms", "formula": "Ti₃₆C₈H₂₈O₈₆", "other_starts_relaxed_by_dft_lie_higher_by_eV": [0.38, 0.39, 0.39, 0.47, 0.55, 0.58], "bonded_neighbours_Å": {"H127": "O109 0.98", "H128": "O119 0.97", "H129": "O125 0.98", "H130": "O125 0.99"}, "bonds_that_tie_it_to_the_surface_Å": {"Ti98": [1.76]}, "ligands'_bonds_to_metal_atoms_Å": ["CH₃COO: O131–Ti98 2.14, O134–Ti98 2.20, O134–Ti99 2.18", "CH₃COO: O145–Ti98 1.99, O148–Ti106 2.20, O148–Ti107 2.24", "CH₃COO: O152–Ti98 1.90, O155–Ti100 2.15"], "rise_from_its_starting_place_Å": 3.09, "bader_charges_e": {"Ti98": 2.35, "O131": -1.22, "O134": -1.27, "O138": -1.26, "O141": -1.21, "O145": -1.26, "O148": -1.29, "O152": -1.22, "O155": -1.27, "sum over the ligands": -2.59}, "gap_eV": {"r²SCAN+rVV10": 2.21, "HSE06-D3(BJ)": 3.36}, "band_edges_from_the_vacuum_eV": {"r²SCAN+rVV10": {"highest_filled": -6.21, "lowest_empty": -4.0}, "HSE06-D3(BJ)": {"highest_filled": -6.91, "lowest_empty": -3.55}}, "dipole_e_Å": 0.31}, {"state": "CH₃COOH", "formula": "C₂H₄O₂", "bonded_neighbours_Å": {"H1": "O2 0.97"}, "bader_charges_e": {"H1": 0.59, "O5": -1.23}}, {"state": "the surface without its Ti atom and with 4 H in its place", "formula": "Ti₃₅H₁₆O₇₈", "other_starts_relaxed_by_dft_lie_higher_by_eV": [0.09, 0.17], "bonded_neighbours_Å": {"H126": "O121 0.96", "H127": "O108 0.97", "H128": "O118 0.97", "H129": "O122 0.96", "O86": "Ti68 1.83, Ti67 1.84", "O108": "H127 0.97, Ti97 1.98, Ti102 2.01", "O118": "H128 0.97, Ti98 1.96, Ti106 2.03", "O117": "Ti97 1.78, Ti105 1.89", "O109": "Ti98 1.80, Ti103 1.87"}, "gap_eV": {"r²SCAN+rVV10": 2.26, "HSE06-D3(BJ)": 3.42}, "dipole_e_Å": -0.21}, {"state": "Ti(CH₃COO)₄", "formula": "TiC₈H₁₂O₈", "other_starts_relaxed_by_dft_lie_higher_by_eV": [0.11], "bonded_neighbours_Å": {"Ti1": "8 O at 2.06 to 2.11, C24 2.45, C10 2.45, C3 2.45, C17 2.45"}, "bader_charges_e": {"Ti1": 2.33, "O2": -1.18, "O5": -1.2, "O9": -1.18, "O12": -1.2, "O16": -1.2, "O19": -1.18, "O23": -1.2, "O26": -1.18}, "homo_lumo_gap_eV": {"r²SCAN+rVV10": 3.7, "HSE06-D3(BJ)": 5.05}}, {"state": "H₂O", "formula": "H₂O", "bonded_neighbours_Å": {"H1": "O2 0.96"}, "bader_charges_e": {"H1": 0.57, "O2": -1.14}}]}, "notes_on_the_results": {"doubts": ["Binding on this face swings with the number of layers. On the bare slab, split water is bound about 0.1 eV (8%) more strongly than the mean for six and seven layers, and NH₃ within 2% of it. The slab's highest filled level lies in its lower half, about 0.3 eV inside the upper half's gap.", "In the surface with 4 CH₃COO on its Ti atom and 4 H on its O atoms the ligands come within 2.5 Å of their periodic images, so its energy is that of a crowded layer."]}, "run_times": ["r²SCAN+rVV10 relaxation in our DFT code, with the learned potential PET-MAD choosing the steps, 18 runs (126 to 158 atoms): 40 to 1,480 s each on 16 vCPUs (AMD EPYC, AMD EPYC 9755, Intel Xeon).", "r²SCAN+rVV10 single point in our DFT code, with a search for lower electronic states, 18 runs (126 to 158 atoms): 74 to 388 s each on 16 vCPUs (AMD EPYC, AMD EPYC 9755, Intel Xeon).", "search for low forms with the learned potential PET-MAD and D3(BJ), 12 runs (129 to 158 atoms): 1,433 to 6,318 s each on 16 vCPUs (AMD EPYC, Intel Xeon).", "search for low forms with the learned potential PET-MAD and D3(BJ) (126 atoms): 2,694 s on 32 vCPUs (AMD EPYC).", "rev-vdW-DF2 single point in our DFT code, with a search for lower electronic states, 5 runs (126 to 158 atoms): 41 to 106 s each on 16 vCPUs (AMD EPYC, AMD EPYC 9755, Intel Xeon, Intel Xeon 6975P-C).", "RPBE single point in our DFT code, with a search for lower electronic states, 5 runs (126 to 158 atoms): 26 to 80 s each on 16 vCPUs (AMD EPYC, AMD EPYC 9755, Intel Xeon 6975P-C).", "HSE06-D3(BJ) single point in our DFT code, with a search for lower electronic states, 3 runs (126 to 129 atoms): 18 to 21 s each on one H200.", "ωB97M-V single point in our DFT code, with a search for lower electronic states, 3 runs (126 to 158 atoms): 35 to 43 s each on one H100.", "HSE06-D3(BJ) single point in our DFT code, with a search for lower electronic states, 2 runs (150 to 158 atoms): 20 s each on one H100.", "search for a molecule's low forms with the learned potential OrbMol-v2, 3 runs (3 to 29 atoms): 8 to 89 s each on 8 vCPUs (AMD EPYC, Intel Xeon).", "r²SCAN+rVV10 relaxation of a molecule in our DFT code, with the learned potential OrbMol-v2 choosing the steps, 4 runs (3 to 29 atoms): 14 to 179 s each on 16 vCPUs (AMD EPYC, Intel Xeon).", "r²SCAN+rVV10 single point of a molecule in our DFT code, with a search for lower electronic states, 2 runs (3 to 8 atoms): 32 to 40 s each on 8 vCPUs (AMD EPYC).", "rev-vdW-DF2 single point of a molecule in our DFT code, with a search for lower electronic states, 2 runs (3 to 8 atoms): 18 to 25 s each on 8 vCPUs (AMD EPYC).", "RPBE single point of a molecule in our DFT code, with a search for lower electronic states, 2 runs (3 to 8 atoms): 11 to 12 s each on 8 vCPUs (AMD EPYC).", "HSE06-D3(BJ) single point of a molecule in our DFT code, with a search for lower electronic states, 2 runs (3 to 8 atoms): 20 to 28 s each on 8 vCPUs (AMD EPYC).", "ωB97M-V single point of a molecule in our DFT code, with a search for lower electronic states, 2 runs (3 to 8 atoms): 66 to 117 s each on 8 vCPUs (AMD EPYC).", "ωB97M-V single point in our DFT code, with a search for lower electronic states, 2 runs (129 atoms): 35 to 38 s each on one H200.", "r²SCAN+rVV10 single point of a molecule in our DFT code, with a search for lower electronic states, 2 runs (29 atoms): 108 to 204 s each on 16 vCPUs (Intel Xeon).", "rev-vdW-DF2 single point of a molecule in our DFT code, with a search for lower electronic states (29 atoms): 36 s on 16 vCPUs (AMD EPYC).", "RPBE single point of a molecule in our DFT code, with a search for lower electronic states (29 atoms): 56 s on 16 vCPUs (AMD EPYC).", "HSE06-D3(BJ) single point of a molecule in our DFT code, with a search for lower electronic states (29 atoms): 100 s on 16 vCPUs (AMD EPYC).", "ωB97M-V single point of a molecule in our DFT code, with a search for lower electronic states (29 atoms): 476 s on 16 vCPUs (Intel Xeon).", "r²SCAN+rVV10 single point of the bulk crystal in our DFT code, with a search for lower electronic states (6 atoms): 6 s on 16 vCPUs (AMD EPYC).", "rev-vdW-DF2 single point of the bulk crystal in our DFT code, with a search for lower electronic states (6 atoms): 5 s on 16 vCPUs (AMD EPYC).", "RPBE single point of the bulk crystal in our DFT code, with a search for lower electronic states (6 atoms): 4 s on 16 vCPUs (AMD EPYC).", "HSE06-D3(BJ) single point of the bulk crystal in our DFT code, with a search for lower electronic states (6 atoms): 14 s on one H100.", "ωB97M-V single point of the bulk crystal in our DFT code, with a search for lower electronic states (6 atoms): 13 s on one H200."]}